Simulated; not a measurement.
{"formula": "CuFeSe2", "space_group": "P-42m", "property": "the gap and the moments in a hybrid functional", "method": {"name": "a hybrid functional, starting from the crystal as relaxed in r²SCAN", "program": "dft", "settings": {"hybrid": "r2SCAN0"}, "run_in": "r²SCAN0", "as_run": ["The DFT code calculated the crystal as relaxed in r²SCAN, with no atom moved and in its magnetic order, in r²SCAN0, which has 25% exact exchange at every range, with the rest of exchange and correlation from r²SCAN."], "in_general": "Bands and any moments are made self-consistent in the hybrid from the ground state's magnetic order, with atoms held and without spin–orbit coupling. The less a crystal screens, the more exact exchange it needs. In our tests against 125 nonmagnetic solids' measured gaps, HSE06 was mostly nearer where PBE0 gave under 5 eV, which averaged 0.5 too wide. PBE0 was nearer above. Beyond 6.5 eV both fell short. The DFT code gives the levels and the moments, and our own scripts find the band edges among them.", "caveats": ["X-rays barely tell Cu from Fe. Here Fe is on two sites in equal numbers, as Mössbauer spectra show. The structure was published in P-42c, but lies within 0.1 Å of one in P-42m with half the cell."]}, "notes": ["The DFT code calculated the crystal as relaxed in r²SCAN, with no atom moved and in its magnetic order, in r²SCAN0, which has 25% exact exchange at every range, with the rest of exchange and correlation from r²SCAN."], "values": {"band_gap_by_r²SCAN0_in_eV": 2.45}, "structure": {"cell": {"a": 5.54, "c": 5.595}, "sites": [["Cu", "2e", 0.5, 0, 0], ["Fe", "1a", 0, 0, 0], ["Fe", "1c", 0, 0, 0.5], ["Se", "4n", 0.2474, 0.2474, 0.2536]], "relaxed_in": "r²SCAN", "starting_structure": "a guess, made by exchanging Cu and Fe in an entry of the Crystallography Open Database"}, "notes_on_the_results": {"notes": ["Band gap (r²SCAN0): 2.45 eV, indirect. The least direct gap is 2.50 eV. That is in the zone of the magnetic cell, which is twice as large as the crystal's primitive cell and folds its bands. r²SCAN's own gap is 0.58 eV, and its least direct gap is 0.86 eV.", "Moments in r²SCAN0: Fe2 3.75 (3.29 before), Fe1 3.66 (3.18 before) μB, with a net moment of 0.00 μB per formula unit."]}, "run_times": {"this_calculation": ["r²SCAN0 single point (16 atoms, 24 k-points, spin-polarised): 96 s on 16 vCPUs (AMD EPYC).", "r²SCAN0 single point with band energies (16 atoms, 24 k-points, bands at 8 k-points, spin-polarised): 3.5 min on 16 vCPUs (Intel Xeon).", "Together these used 81 vCPU-minutes."]}}